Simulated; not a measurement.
{"formula": "Ta(NH3)3F5", "space_group": "P2_1/c", "property": "electric field gradients and quadrupole couplings", "method": {"name": "r²SCAN+rVV10", "program": "dft", "known_error": "In our tests on 74 crystals, 83 quadrupole couplings of various elements lay typically 10% from the measured ones, and within 25% four times in five, though small ones can be far off."}, "notes": ["The gradients are for atoms at rest. Vzz is the tensor's principal value of largest size. A coupling is the size of eQVzz/h, for the isotope's tabulated quadrupole moment Q (Stone, IAEA, INDC(NDS)-0833, 2021). A site's number counts its element's sites in the structure's order.", "Spin–orbit coupling is left out, which can move the gradients at and beside Ta. In our tests it moved some heavy elements' by next to nothing, and Bi's in Bi₂Se₃ by over half.", "Our tests had no ²H, and no ¹⁴N in a molecule. Where water or a CH₃, NH₃ or NH₄ group turns, a measured coupling is an average, and can be far smaller.", "The remaining notes are on the crystal's structure and ground state.", "In a crystal of molecules, the gap in r²SCAN+rVV10 was typically 35 to 45% narrower than by G₀W₀ in our tests."], "values": {"sites": {"Ta": {"Vzz_1e21_V_per_m2": -16.4, "asymmetry": 0.41, "isotope": "181Ta", "quadrupole_coupling_size_MHz": 1254, "highest_NQR_line_MHz": 264}, "N1": {"Vzz_1e21_V_per_m2": -4.18, "asymmetry": 0.04, "Vzz_axis": "at 67° to the line to its nearest atom, an H", "isotope": "14N", "quadrupole_coupling_size_MHz": 2.06, "highest_NQR_line_MHz": 1.57}, "N2": {"Vzz_1e21_V_per_m2": -3.93, "asymmetry": 0.08, "Vzz_axis": "at 68° to the line to its nearest atom, an H", "isotope": "14N", "quadrupole_coupling_size_MHz": 1.94, "highest_NQR_line_MHz": 1.5}, "N3": {"Vzz_1e21_V_per_m2": -4.65, "asymmetry": 0.06, "Vzz_axis": "at 69° to the line to its nearest atom, an H", "isotope": "14N", "quadrupole_coupling_size_MHz": 2.3, "highest_NQR_line_MHz": 1.75}, "H1": {"Vzz_1e21_V_per_m2": 3.31, "asymmetry": 0.06, "isotope": "2H", "quadrupole_coupling_size_MHz": 0.229, "highest_NQR_line_MHz": 0.175}, "H2": {"Vzz_1e21_V_per_m2": 3.29, "asymmetry": 0.06, "isotope": "2H", "quadrupole_coupling_size_MHz": 0.227, "highest_NQR_line_MHz": 0.174}, "H3": {"Vzz_1e21_V_per_m2": 3.32, "asymmetry": 0.03, "isotope": "2H", "quadrupole_coupling_size_MHz": 0.229, "highest_NQR_line_MHz": 0.174}, "H4": {"Vzz_1e21_V_per_m2": 3.37, "asymmetry": 0.07, "isotope": "2H", "quadrupole_coupling_size_MHz": 0.233, "highest_NQR_line_MHz": 0.179}, "H5": {"Vzz_1e21_V_per_m2": 3.35, "asymmetry": 0.08, "isotope": "2H", "quadrupole_coupling_size_MHz": 0.231, "highest_NQR_line_MHz": 0.178}, "H6": {"Vzz_1e21_V_per_m2": 3.41, "asymmetry": 0.06, "isotope": "2H", "quadrupole_coupling_size_MHz": 0.236, "highest_NQR_line_MHz": 0.18}, "H7": {"Vzz_1e21_V_per_m2": 3.37, "asymmetry": 0.05, "isotope": "2H", "quadrupole_coupling_size_MHz": 0.233, "highest_NQR_line_MHz": 0.178}, "H8": {"Vzz_1e21_V_per_m2": 3.3, "asymmetry": 0.05, "isotope": "2H", "quadrupole_coupling_size_MHz": 0.228, "highest_NQR_line_MHz": 0.174}, "H9": {"Vzz_1e21_V_per_m2": 3.22, "asymmetry": 0.06, "isotope": "2H", "quadrupole_coupling_size_MHz": 0.223, "highest_NQR_line_MHz": 0.171}, "F1": {"Vzz_1e21_V_per_m2": 7.66, "asymmetry": 0.5}, "F2": {"Vzz_1e21_V_per_m2": 9.17, "asymmetry": 0.3}, "F3": {"Vzz_1e21_V_per_m2": 8.45, "asymmetry": 0.64}, "F4": {"Vzz_1e21_V_per_m2": 7.97, "asymmetry": 0.55}, "F5": {"Vzz_1e21_V_per_m2": 8.41, "asymmetry": 0.58}}}, "structure": {"cell": {"a": 5.058, "b": 11.503, "c": 10.073, "beta": 94.99}, "sites": [["Ta", "4e", 0.0385, 0.137, 0.2275], ["N", "4e", 0.1681, 0.6515, 0.4826], ["N", "4e", 0.2128, 0.2021, 0.639], ["N", "4e", 0.2984, 0.0027, 0.3444], ["H", "4e", 0.0599, 0.609, 0.5483], ["H", "4e", 0.1629, 0.1294, 0.6889], ["H", "4e", 0.1799, 0.1906, 0.5388], ["H", "4e", 0.2044, 0.7328, 0.5201], ["H", "4e", 0.2369, 0.5152, 0.9359], ["H", "4e", 0.2987, 0.5735, 0.793], ["H", "4e", 0.3465, 0.6103, 0.4827], ["H", "4e", 0.4115, 0.2141, 0.6603], ["H", "4e", 0.4881, 0.0338, 0.3554], ["F", "4e", 0.1356, 0.0112, 0.8202], ["F", "4e", 0.1501, 0.5972, 0.108], ["F", "4e", 0.2404, 0.7547, 0.2636], ["F", "4e", 0.2547, 0.222, 0.3644], ["F", "4e", 0.3132, 0.0849, 0.1182]], "relaxed_in": "r²SCAN+rVV10", "starting_structure": "a calculated one from the Materials Project"}, "ground_state": {"method": "r²SCAN+rVV10", "program": "dft", "energy_above_hull_meV_per_atom": 0, "magnetic_order": "none"}, "notes_on_the_results": {"notes": ["By Löwdin's projections, N1's p orbital along the axis of Vzz holds 1.60 electrons, and the two across it 1.36 each on average; N2's p orbital along the axis of Vzz holds 1.60 electrons, and the two across it 1.36 each on average; N3's p orbital along the axis of Vzz holds 1.61 electrons, and the two across it 1.35 each on average. These counts move charge from anions to cations, so they compare only between sites with like neighbours, and to about 0.03 electron. In our tests such counts followed large changes of a gradient, but not always those of about 10%."]}, "run_times": {"this_property": ["r²SCAN+rVV10 single point with electric field gradients (72 atoms, 72 k-points): 36 s on 16 vCPUs (Intel Xeon).", "r²SCAN+rVV10 single point (72 atoms, 72 k-points): 38 s on 16 vCPUs (Intel Xeon).", "Together these used 20 vCPU-minutes."]}}